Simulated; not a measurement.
{"formula": "HfZr2S6", "space_group": "C2/m", "property": "electric field gradients and quadrupole couplings", "method": {"name": "r²SCAN+rVV10", "program": "dft", "known_error": "In our tests on 74 crystals, 83 quadrupole couplings of various elements lay typically 10% from the measured ones, and within 25% four times in five, though small ones can be far off."}, "notes": ["The gradients are for atoms at rest. Vzz is the tensor's principal value of largest size. A coupling is the size of eQVzz/h, for the isotope's tabulated quadrupole moment Q (Stone, IAEA, INDC(NDS)-0833, 2021). A site's number counts its element's sites in the structure's order.", "Spin–orbit coupling is left out, which can move the gradients at and beside Hf. In our tests it moved some heavy elements' by next to nothing, and Bi's in Bi₂Se₃ by over half.", "The remaining notes are on the crystal's structure and ground state.", "The gap in r²SCAN+rVV10 is typically 20 to 30% too narrow, by our tests."], "caution": "Some of these results are doubtful; see the notes after them.", "structure": {"cell": {"a": 13.339, "b": 3.659, "c": 8.639, "beta": 104.42}, "sites": [["Hf", "2a", 0, 0, 0], ["Zr", "4i", 0.3334, 0, 0.6676], ["S", "4i", 0.0283, 0, 0.3019], ["S", "4i", 0.3045, 0, 0.3626], ["S", "4i", 0.364, 0, 0.9728]], "relaxed_in": "r²SCAN+rVV10", "starting_structure": "a calculated one from the Alexandria database"}, "values": {"sites": {"Hf": {"Vzz_1e21_V_per_m2": -1.96, "asymmetry": 0.43, "isotope": "177Hf", "quadrupole_coupling_size_MHz": 160, "highest_NQR_line_MHz": 33.6}, "Zr": {"Vzz_1e21_V_per_m2": -0.61, "asymmetry": 0.01, "isotope": "91Zr", "quadrupole_coupling_size_MHz": 2.6, "highest_NQR_line_MHz": 0.781}, "S1": {"Vzz_1e21_V_per_m2": 0.24, "asymmetry": 0.25, "Vzz_axis": "at 37° to its shortest bond (to Hf)", "isotope": "33S", "quadrupole_coupling_size_MHz": 0.408, "highest_NQR_line_MHz": 0.206}, "S2": {"Vzz_1e21_V_per_m2": 0.059, "asymmetry": 0.58, "Vzz_axis": "towards a neighbouring Zr", "isotope": "33S", "quadrupole_coupling_size_MHz": 0.098, "highest_NQR_line_MHz": 0.052}, "S3": {"Vzz_1e21_V_per_m2": -0.46, "asymmetry": 0.97, "Vzz_axis": "at 55° to its shortest bond (to Hf)", "isotope": "33S", "quadrupole_coupling_size_MHz": 0.779, "highest_NQR_line_MHz": 0.446}}}, "ground_state": {"method": "r²SCAN+rVV10", "program": "dft", "energy_above_hull_meV_per_atom": 1, "magnetic_order": "none"}, "notes_on_the_results": {"notes": ["By Löwdin's projections, S1's p orbital along the axis of Vzz holds 1.54 electrons, and the two across it 1.55 each on average; S2's p orbital along the axis of Vzz holds 1.54 electrons, and the two across it 1.55 each on average; S3's p orbital along the axis of Vzz holds 1.56 electrons, and the two across it 1.53 each on average. These counts move charge from anions to cations, so they compare only between sites with like neighbours, and to about 0.03 electron. In our tests an imbalance of under 0.2 electron followed the gradient poorly.", "Where the asymmetry is near 1, Vzz's sign and axis say little."]}, "run_times": {"this_property": ["r²SCAN+rVV10 single point with electric field gradients (9 atoms, 200 k-points): 21 s on 4 vCPUs (AMD EPYC).", "r²SCAN+rVV10 single point (9 atoms, 200 k-points): 27 s on 4 vCPUs (AMD EPYC).", "Together these used 3.2 vCPU-minutes."]}}